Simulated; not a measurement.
{"material": "amorphous Si₈₅Ge₁₅ oxide", "nominal_atomic_percent": {"Ge": 5.0, "O": 66.67, "Si": 28.33}, "how_its_cells_were_made": "The learned potential PET-MAD-S 1.6 cooled 6 melts of about 99 atoms (starting temperature 4200 to 4500 K) at 92 to 99 K/ps, with its pressure corrected to DFT's, to 45% of their starting temperature, and then to 300 K in a few ps. VASP, in r²SCAN+rVV10 without spin, then relaxed each glass's atoms and volume at 0 K. Springs kept the hot anions from pairing. So fast a quench leaves more disorder than a real glass has, and the composition may really crystallise or unmix.", "cell": "Number 2 of 6. One cell's values scatter about the glass's.", "atoms_in_the_cell": {"Ge": 5, "O": 66, "Si": 28}, "structure": {"method": "A learned potential's quench, last relaxed in r²SCAN+rVV10 by our DFT code.", "cubic_cell_side_angstrom": 11.419, "positions_angstrom": {"Ge": [[7.42, 7.89, 7.13], [8.79, 3.34, 9.13], [6.99, 10.86, 8.1], [0.2, 1.7, 11.25], [4.5, 3.66, 9.99]], "O": [[4.68, 9.17, 10.86], [4.59, 8.49, 1.91], [1.39, 0.23, 2.71], [0.02, 1.32, 9.58], [4.46, 10.39, 8.56], [7.52, 3.31, 7.98], [10.47, 8.33, 1.12], [6.55, 7.06, 5.88], [0.09, 3.39, 0.12], [3.38, 10.16, 3.46], [2.38, 5.03, 4.29], [7.38, 6.94, 8.61], [6.13, 2.03, 2.03], [2.41, 7.02, 6.15], [10.72, 0.99, 7.08], [4.06, 5.33, 10.18], [10.38, 6.02, 5.7], [1.23, 2.85, 3.12], [7.66, 0.38, 0.71], [6.58, 9.4, 7.24], [1.3, 1.28, 5.14], [8.75, 5.38, 3.65], [2.49, 6.99, 8.79], [10.32, 7.54, 3.6], [6.25, 0.92, 7.51], [8.01, 0.52, 3.28], [10.2, 1.05, 0.61], [1.35, 2.4, 7.54], [11.29, 5.03, 3.54], [8.23, 2.92, 0.83], [2.96, 7.35, 0.01], [9.47, 10.94, 5.27], [9.83, 6.06, 8.21], [9.11, 8.11, 6.72], [8.46, 4.82, 10.0], [5.64, 9.03, 4.28], [8.64, 1.82, 9.99], [8.7, 11.05, 7.84], [1.75, 1.02, 0.26], [3.16, 2.57, 10.26], [6.67, 6.9, 3.25], [5.96, 3.06, 6.0], [6.63, 10.69, 9.8], [2.31, 0.03, 9.36], [4.35, 6.76, 4.41], [10.35, 3.33, 8.34], [9.26, 7.3, 10.45], [2.24, 9.29, 7.65], [10.57, 1.2, 3.59], [4.37, 0.34, 10.89], [2.88, 0.25, 6.85], [5.74, 10.86, 2.37], [1.66, 4.94, 1.68], [3.42, 2.63, 6.03], [8.33, 1.67, 6.12], [6.7, 4.65, 1.96], [0.25, 7.68, 7.38], [0.92, 9.09, 2.92], [5.81, 3.38, 11.13], [4.13, 5.06, 6.35], [9.89, 10.11, 2.88], [10.77, 5.79, 0.65], [4.79, 3.39, 8.29], [8.4, 6.62, 1.35], [2.54, 9.79, 1.01], [1.45, 5.4, 10.53]], "Si": [[7.64, 5.85, 2.55], [8.69, 6.29, 9.33], [6.86, 0.58, 2.13], [3.67, 8.67, 0.59], [6.66, 3.28, 1.12], [8.7, 1.51, 0.17], [2.22, 1.64, 6.39], [0.65, 4.87, 0.4], [10.17, 6.01, 4.11], [2.94, 10.67, 8.09], [5.05, 10.52, 10.08], [2.04, 10.19, 2.52], [3.28, 5.95, 5.3], [4.56, 3.55, 6.69], [2.75, 6.28, 10.22], [9.31, 0.44, 6.58], [9.48, 11.42, 3.72], [7.02, 2.23, 6.89], [11.31, 2.04, 8.15], [4.86, 9.66, 3.02], [2.91, 0.99, 10.54], [1.86, 7.73, 7.5], [0.76, 1.4, 3.63], [1.33, 4.47, 3.2], [9.73, 7.01, 0.54], [5.81, 7.43, 4.49], [10.76, 8.77, 2.65], [10.28, 6.99, 6.98]]}}, "density": {"method": "The volume that VASP's r²SCAN+rVV10 gave after the learned potential's quench.", "known_error": "It was 4% from the measured density (root mean square) in 45 oxide glasses and dense films.", "g_per_cm3": 2.46}, "thermal_conductivity": {"method": "Calculated by the harmonic theory of Allen and Feldman, in r²SCAN+rVV10 without spin, by our plane-wave PAW DFT code. That relaxed the cell's atoms again at its volume, to 0.003 eV/Å, and found its force constants by perturbation theory, at 500 eV and Γ. They were interpolated to 4×4×4 wavevectors, with the long-ranged forces of the Born charges. A mode's diffusivity sums its couplings to the others by the heat flux, and we gave that sum's delta function a Gaussian's standard deviation of 1.4 meV, which is four spacings of the lower half of the modes. The modes have Bose–Einstein statistics, and the structure is frozen at every temperature. Anharmonicity, the long free paths of sound waves, any electrons' heat and a film's interfaces are left out.", "known_error": "It usually reads low, and it failed its check on films. For about 55 bulk oxide glasses at room temperature, it gave a median 0.8 of the measured value, and 0.65 to 1.1 for eight in ten. About a quarter of those were measured as diffusivities, which we multiplied by our own heat capacities. For 19 oxide and nitride films the median was 0.8 too, but that range was 0.5 to 1.6, and it predicted the changes between one laboratory's films no better than assuming none. In–Zn and In–Ga–Zn oxides read 0.45 to 0.75, and no oxide of Hf or Zr could be checked. Other temperatures are nearly unchecked, and the cold values can be much lower still, as Si₃N₄'s was at 100 K.", "at_300_k_w_per_m_k": 0.936, "along_x_y_and_z_at_300_k_w_per_m_k": [0.976, 0.963, 0.868], "by_temperature_w_per_m_k": {"100 K": 0.515, "150 K": 0.686, "200 K": 0.799, "250 K": 0.877, "300 K": 0.936, "400 K": 1.02, "500 K": 1.06, "600 K": 1.1}}, "dielectric_response": {"method": "Perturbation theory in r²SCAN+rVV10 by our DFT code, on a shifted 2×2×2 mesh, with the ions' part from the harmonic modes at Γ. One soft mode can dominate that part in a cell.", "known_error": "These weren't themselves checked against measurements. In 356 oxide cells both constants were a median 2% above those of a method in VASP, whose static constant erred by about 25% against measured oxides. That one was 1.6 to 1.8 times too high for five of nine films with much La or Zr, and only 0.4 to 0.6 of the four highest measured constants, those of Nb₂O₅, SrTa₂O₆, LaLuO₃ and a bismuth borate.", "electronic_dielectric_constant": 2.21, "static_dielectric_constant": 3.98, "mean_born_charges_e": {"Ge": 3.17, "O": -1.62, "Si": 3.25}}, "run_times": ["r²SCAN+rVV10 relaxation, perturbation theory with a field and Allen–Feldman sums in our DFT code (99 atoms): 561 s on 16 vCPUs (AMD EPYC)."]}